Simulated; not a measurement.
{"formula": "Pd3ZnB", "space_group": "Cc", "property": "orbital make-up of the electronic states", "method": {"name": "r²SCAN, with Löwdin's projections of the states", "program": "our DFT code", "known_error": "In our tests on 61 crystals, our DFT code and VASP agreed within 0.05 eV on a centre and 1 point on a share nine times in ten, but another choice of orbitals often changes a share by 10 to 60% of itself, and typically moves a centre by 0.1 eV, or by 0.3 for an early metal's d and 0.7 for a metal's p."}, "notes": ["Our DFT code projects the states on free atoms' orbitals, made orthogonal by Löwdin's method, and our own script averages over energy, so counts and shares are approximate.", "A shell's centre is the mean energy of the middle 80% of its filled states, over all its element's atoms, and its marks are the means around their 10% and 90% points. Its count includes its share of the bonds, so a formally empty shell has one too.", "In our tests against measurement (in arXiv:1505.05245 and arXiv:2007.11150), r²SCAN put the d states of Zn and Cd 1.6 to 3.2 eV too high.", "Energies are from the Fermi level, and states are counted down to −12 eV, or −17 for Zn 3d and B 2p. A shell may have gaps between its marks, so its centre is a mean and needn't be a level. Weight in a distant band can pull a mark far out, and the centre too.", "Densities of states are of both spins, and are converged to about 5%, except beside narrow peaks and in dips. Those at the Fermi level are averaged over about 0.1 eV, so beside a steep edge they take in its tail.", "The rest of the states lies in shells that aren't named, such as most elements' outer s, or in no orbital, as between the atoms. Most metals' empty p shells aren't projected on, so their neighbours' counts and shares take in part of that weight."], "structure": {"cell": {"a": 9.488, "b": 5.684, "c": 5.55, "beta": 115.63}, "sites": [["Pd", "4a", 0, 0.0648, 0], ["Pd", "4a", 0.0294, 0.4242, 0.6676], ["Pd", "4a", 0.2794, 0.1937, 0.6303], ["Zn", "4a", 0.2619, 0.2856, 0.1009], ["B", "4a", 0.0448, 0.251, 0.3462]], "relaxed_in": "r²SCAN", "starting_structure": "a calculated one from the Open Quantum Materials Database"}, "values": {"filled_shells": {"Pd 4d": {"electrons_per_atom": 9.3, "centre_eV": -3.46, "lower_mark_eV": -5.9, "upper_mark_eV": -1.7}, "Zn 3d": {"electrons_per_atom": 10.0, "centre_eV": -7.24, "lower_mark_eV": -7.4, "upper_mark_eV": -6.6}, "B 2p": {"electrons_per_atom": 2.4, "centre_eV": -4.69, "lower_mark_eV": -6.8, "upper_mark_eV": -1.1}}, "states_at_the_fermi_level_per_eV_per_atom": 0.19, "mean_states_per_eV_per_atom_in_ranges_from_the_fermi_level": {"−1.5 to 0 eV": 0.35, "−0.3 to 0 eV": 0.22, "0 to 0.3 eV": 0.19, "0 to 1.5 eV": 0.24}, "shares_at_the_fermi_level_percent": {"Pd 4d": 40, "B 2p": 23, "the rest": 37}, "states_at_the_fermi_level_per_eV_per_atom_of_its_element": {"Pd 4d": 0.13, "Zn 3d": 0.004, "B 2p": 0.22}}, "ground_state": {"method": "r²SCAN", "program": "our DFT code", "energy_above_hull_meV_per_atom": 51, "magnetic_order": "none"}, "notes_on_the_results": {"notes": ["Within 1.5 eV of the Fermi level the density of states, per eV and atom and averaged over about 0.1 eV, is highest (0.77) at the lower end of that range. Within 1.5 eV of the Fermi level it is lowest (0.18) at +0.15 eV."]}, "run_times": {"this_property": ["Our DFT code, r²SCAN single point with density of states (10 atoms, 448 k-points, 2,548-point k-mesh for the density of states): 69 s on 16 vCPUs (AMD EPYC)."]}}